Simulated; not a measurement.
{"formula": "Cr2Ni9Sb", "space_group": "P4/mmm", "property": "optical response and colour of a metal", "method": {"name": "r²SCAN", "program": "dft", "known_error": "In our tests on 21 metals, its reflectance near 633 nm missed the measured one by 4 percentage points in the median, but by 19 to 28 in copper, TiN and AuAl₂, and in an earlier test by 38 in VN."}, "notes": ["The spectrum is that of independent particles, without local fields or spin–orbit coupling. The free electrons' damping isn't calculated, but taken as 0.1 eV. The transitions between bands are smeared by 0.1 eV, and their lifetimes, which would smooth peaks and dips, are left out.", "A reflectance is a flat surface's at normal incidence, and the colour is that of its mirror reflection in daylight. They and ε are means over polarisations. The film is free-standing and has that mean ε, and the sunlight is AM1.5G. The sphere is far smaller than the wavelength, and a value for a range is a mean over photon energy.", "These are the figures of the magnetic order that is given, and can change much with that order. The plasma energy and colour can be far off if the moments are false.", "The lowest plasmon is taken as the first energy at which ε₁ rises through zero with an ε₂ under 2, or under 5 if that zero is sharp. The strongest peak of energy loss can lie far higher. Over 8 eV ε₁ often grazes zero, so the plasmon can be many eV wide, and another zero could have counted. Its energy hasn't been tested against measurement.", "The remaining notes are on the crystal's structure and ground state.", "r²SCAN puts the magnetic metals Cr, Fe and Co too low in energy beside many of their compounds, so one that has been made can seem unstable, most of all where that element is among its competing phases.", "r²SCAN can give a metal moments that are too large, or that the real one lacks, and can choose the wrong order."], "structure": {"cell": {"a": 3.595, "c": 10.692}, "sites": [["Cr", "2g", 0, 0, 0.3399], ["Ni", "1c", 0.5, 0.5, 0], ["Ni", "2e", 0, 0.5, 0.5], ["Ni", "2h", 0.5, 0.5, 0.3379], ["Ni", "4i", 0, 0.5, 0.1766], ["Sb", "1a", 0, 0, 0]], "relaxed_in": "r²SCAN", "starting_structure": "a calculated one from the Alexandria database"}, "values": {"unscreened_plasma_energy_of_free_electrons_eV": 2.65, "least_unscreened_plasma_energy_over_polarisations_eV": 2.08, "polarisation_of_plasmon_and_onset": "across c", "lowest_plasmon_eV": 14.75, "interband_onset_eV": null, "reflectance_percent": {"450 nm": 59, "550 nm": 64, "633 nm": 65, "650 nm": 66}, "permittivity_at_633_nm": {"ε1": -8.8, "ε2": 27}, "interband_ε2": {"0.5 eV": 94, "0.75 eV": 56, "1 eV": 44, "1.25 eV": 40, "1.5 eV": 46, "2 eV": 27, "3 eV": 15, "5 eV": 6.5}, "plasmonic_quality_−ε1/ε2_at_633_nm": 0.33, "colour_CIELAB": {"L*": 84, "a*": -1, "b*": 4, "C*": 4}, "sunlight_absorbed_by_an_opaque_piece_percent": 35, "daylight_through_a_10_nm_film_percent": 17, "width_of_hyperbolic_range_eV": 0.0, "absorption_of_a_small_sphere_in_water_um2_per_um3": {"400 to 700 nm": 13, "700 to 1350 nm": 3.3}, "mean_interband_ε2_from_800_to_2500_nm": 51}, "ground_state": {"method": "r²SCAN", "program": "dft", "energy_above_hull_meV_per_atom": 33, "magnetic_order": "ferromagnetic"}, "notes_on_the_results": {"notes": ["The free electrons' plasma energy is 2.65 eV (2.9 across c and 2.1 along c). The plasmon is given for light polarised across c, where the crystal conducts best. That polarisation's ε₁ first rises through zero at 1.22 eV, but with an ε₂ of 38 that is too damped to count as a plasmon. The lowest zero that is sharp, or has little loss, is the plasmon at 14.75 eV.", "For light polarised across c, the ε₂ of the transitions between bands is already over 1 at 0.3 eV, the lowest energy that is looked at, so no onset is given. A clear window, in which it stays under 1 just above the plasmon, is looked for only where the plasmon lies under 5 eV.", "At 633 nm, depending on the polarisation, it reflects 63% across c and 69% along c, a contrast of 6 points.", "The absorption of a small sphere of it in water has no strong, clear peak between 0.5 and 5 eV, but rises to 72 μm² per μm³ by 5 eV. The sphere's plasmon needs ε₁ near −3.5 and a small ε₂.", "From 0.93 eV to 1.21 eV, ε₁ is negative for one polarisation and positive for another, and that is the widest of several such stretches. But to count as hyperbolic it has to be larger in size than ε₂ in both, and no such range is 0.05 eV wide. Within that stretch it comes nearest at 0.99 eV, where ε is −4.3 + 47i across c and 4.1 + 41i along c."]}, "run_times": {"this_property": ["r²SCAN single point with independent-particle optics (12 atoms, 784 k-points, 196-point k-mesh for the optics, 208 bands, k·p interpolation between the k-points, spin-polarised): 73 s on 16 vCPUs (Intel Xeon)."]}}